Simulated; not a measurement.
{"fragment": "CH3C(CH2)NC(CH3)NC(CH2)CH2", "formula": "C8H12N2", "face": "δ-Ni₂Si(100)", "about": "Part of a network of reactions for the thermal atomic layer deposition of Ni2Si on itself. The slab was cut from the crystal at rev-vdW-DF2's lattice (a = 5.016, b = 3.715, c = 7.040 Å), and is 6.9 Å thick, with its lowest 44% of atoms held and Ni outermost. In rev-vdW-DF2 it had the lowest surface energy, by only 1 to 3%, of 57 endings of 9 low-index faces that aren't polar, each in its smallest cell, at chemical potentials midway between those of the film's equilibria with its two neighbouring solids. In rev-vdW-DF2's tests of this slab with Cl, CO and an adatom, a finer k-mesh than the energies' moved an energy of adsorption by up to 0.007 eV (0.5%), a wider cell (where the site was the same) by 0.009 eV (0.7%), and more held layers by 0.07 eV (5.0%), where the percentages are of those energies' mean size. The film is taken to be this form of the crystal, though it may grow in another, or be amorphous.", "method": "Plane-wave PAW DFT. rev-vdW-DF2 made the structures and vibrations, from starts that learned potentials proposed, and r²SCAN+rVV10, optB88-vdW and RPBE are single points on those structures. optB88-vdW is close kin to rev-vdW-DF2, so their agreement shows little, and RPBE has no dispersion, so it binds large fragments too weakly. A star marks what is adsorbed. Each fragment is alone in its cell on a clean face, where a film that grows is crowded and rough. Energies are electronic, with no zero-point energy unless they say so. The slab is Ni72Si36, with its lowest 48 atoms held, in a cell of 1.57 nm² by 25 Å, with a dipole correction. Its k-mesh is 2×2 shifted for structures and 2×2 shifted for energies, which are extrapolated from a Gaussian smearing of 0.2 eV. Each energy had a search for lower electronic states. rev-vdW-DF2's also tested for a magnet, and the other methods have spin only where it found one. Free molecules and solids were relaxed in rev-vdW-DF2 too, in cells and meshes of their own, and each method has one cutoff for them and the slab. Atoms count as bonded within 1.22 times the sum of their covalent radii plus 0.1 Å, and hollows of different stacking aren't told apart. Wavenumbers are with the slab held still, so by the reduced mass the stretch of a bond to one of its atoms is too low, by up to about half where that atom is much the lighter.", "search": "The learned potential PET-MAD relaxed 112 starts, which were made by docking it at random sites. It then tried 96 changes to the lowest. Another learned potential relaxed 144 more starts. DFT relaxed 4 of the proposed structures.", "known_errors": ["Against 9 binding energies of H, O and small molecules on Ru, Rh and Ir, derived from measurements, the mean absolute error was 0.33 eV (29% of the mean size) in rev-vdW-DF2, 0.49 (43%) in r²SCAN+rVV10, 0.33 (29%) in optB88-vdW and 0.29 (25%) in RPBE. In rev-vdW-DF2, all of them were too strong. RPBE's error is mostly that of NH₃ and two alkanes, which it binds too weakly or not at all. In rev-vdW-DF2, 7 differences between them of over 0.2 eV (0.61 on average) were 25% off, and 100% had the right sign. So rev-vdW-DF2 missed our pass mark (0.2 eV and 25%, with differences under 50% off and 85% right in sign). Trends between faces are barely tested. No measured case had a halogen, a precursor or a large ligand, or was on Mo or a compound.", "A random 75 early fragments were searched again, about three times as hard and from another seed. In rev-vdW-DF2 that found a state over 0.1 eV lower (3% of a mean formation energy) in 6 of them, by at most 0.8 eV. The larger ones among them had had about 50 to 65 starts on PET-MAD, where later ones have 112."], "first_starts_that_became_something_else_on_PET-MAD": {"cyclo[C(NC(CH3)(NC(CH2)(CH3)))CH2CH2]*": 4, "cyclo[C(CH3)CH2N(C(CH2)2)C(CH3)N]*": 3, "cyclo[C(CH2)CH2N(C(CH2)(CH3))C(CH3)N]*": 1}, "formation_energy_eV": {"reaction": "8 CH4(g) + 2 NH3(g) → CH3C(CH2)NC(CH3)NC(CH2)CH2* + 13 H2(g)", "rev-vdW-DF2": 6.82, "r²SCAN+rVV10": 7.64, "optB88-vdW": 6.8, "RPBE": 10.37, "range": "3.57 eV, 45% of their mean size (0.84 eV without RPBE)", "signs": "agree"}, "in_rev-vdW-DF2": {"bonded": "C to 1 Ni (×5); N to 1 Si; N to 1 Ni", "bonds_to_the_slab_Å": {"C1–Ni(s)": [2.02], "C4–Ni(s)": [2.11], "C5–Ni(s)": [2.03], "N8–Si(s)": [1.84], "N14–Ni(s)": [1.93], "C15–Ni(s)": [2.17], "C16–Ni(s)": [2.06]}, "own_bonds_Å": {"C1–C4": 1.41, "C4–C5": 1.48, "C4–N8": 1.45, "N8–C9": 1.35, "C9–C10": 1.5, "C9–N14": 1.32, "N14–C15": 1.43, "C15–C16": 1.4, "C15–C19": 1.51}, "bader_charge_e": -1.03, "bader_charges_e": {"C1": -0.13, "C4": 0.23, "C5": -0.15, "N8": -1.4, "C9": 1.03, "C10": 0.02, "N14": -1.13, "C15": 0.27, "C16": -0.12, "C19": 0.01}, "work_function_eV": {"clean": 4.96, "with_it": 4.02}, "d_band_centre_of_the_bonded_atoms_when_clean_eV": -1.42, "largest_move_of_a_slab_atom_Å": 0.34, "poses_and_their_eV_above_it_on_the_structures_mesh": [["C to 1 Ni (×5); N to 1 Si; N to 1 Ni", 0.0], ["C to 1 Ni (×5); N to 1 Ni; N to 1 Si", 0.05]], "structure_Å": "C1 0.00 0.00 2.06; H2 0.27 0.93 2.56; H3 0.63 -0.87 2.24; C4 -1.34 -0.20 1.66; C5 -2.40 0.82 1.77; H6 -3.34 0.39 2.15; H7 -2.08 1.68 2.37; N8 -1.71 -1.54 1.22; C9 -2.37 -2.45 1.97; C10 -2.64 -2.18 3.42; H11 -3.64 -1.73 3.55; H12 -1.90 -1.47 3.82; H13 -2.60 -3.11 4.00; N14 -2.70 -3.58 1.37; C15 -3.55 -4.60 1.90; C16 -3.05 -5.90 2.08; H17 -1.98 -6.09 2.05; H18 -3.65 -6.61 2.65; C19 -4.88 -4.20 2.48; H20 -5.33 -3.36 1.91; H21 -4.78 -3.88 3.53; H22 -5.57 -5.05 2.46; Ni(s) -0.06 0.26 0.05; Ni(s) -3.00 1.82 0.10; Si(s) -1.31 -1.80 -0.55; Ni(s) -2.45 -3.81 -0.53; Ni(s) -3.74 -5.87 0.14"}, "run_times": ["a search for a fragment's poses with the learned potential PET-MAD (130 atoms): 1,177 s on 16 vCPUs (AMD EPYC).", "relaxations with a learned potential, and not DFT (130 atoms): 31 s on one shared H100.", "rev-vdW-DF2 relaxation of a slab, 5 runs (108 to 130 atoms): 70 to 512 s each on 16 vCPUs (AMD EPYC).", "rev-vdW-DF2 single point on a slab, with a search for lower electronic states, 3 runs (108 to 130 atoms): 65 to 739 s each on 16 vCPUs (AMD EPYC).", "r²SCAN+rVV10 single point on a slab, with a search for lower electronic states, 2 runs (108 to 130 atoms): 207 to 272 s each on 16 vCPUs (AMD EPYC).", "optB88-vdW single point on a slab, with a search for lower electronic states, 2 runs (108 to 130 atoms): 61 to 76 s each on 16 vCPUs (AMD EPYC).", "RPBE single point on a slab, with a search for lower electronic states, 2 runs (108 to 130 atoms): 62 to 70 s each on 16 vCPUs (AMD EPYC, Intel Xeon).", "rev-vdW-DF2 force constants of an adsorbate by finite differences in the DFT code, 4 runs (130 atoms): 971 to 2,491 s each on 16 vCPUs (AMD EPYC, Intel Xeon)."]}